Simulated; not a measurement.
{"formula": "BiF3", "space_group": "P-3c1", "property": "electric field gradients and quadrupole couplings", "method": {"name": "r²SCAN", "program": "dft", "known_error": "In our tests on 74 crystals, 83 quadrupole couplings of various elements lay typically 10% from the measured ones, and within 25% four times in five, though small ones can be far off."}, "notes": ["The gradients are for atoms at rest. Vzz is the tensor's principal value of largest size. A coupling is the size of eQVzz/h, for the isotope's tabulated quadrupole moment Q (Stone, IAEA, INDC(NDS)-0833, 2021, and for Bi arXiv:2503.19488). A site's number counts its element's sites in the structure's order. The gradients are calculated with harder PAW data than usual, which can change the gradients at elements other than Bi by about a tenth.", "Spin–orbit coupling is left out, which can move the gradients at and beside Bi. In our tests it moved some heavy elements' by next to nothing, and Bi's in Bi₂Se₃ by over half.", "The remaining notes are on the crystal's structure and ground state.", "Without spin–orbit coupling, the gap in r²SCAN of a compound of Pb, Bi or Po can be far wider than the real one, as it is in PbTe and Bi₂Te₃.", "With spin–orbit coupling a gap in r²SCAN is usually too narrow, so it needn't be nearer the real one than the gap without."], "caution": "The crystal's structure or ground state is in some doubt; see the notes after the results.", "structure": {"cell": {"a": 7.042, "c": 7.173}, "sites": [["Bi", "6f", 0.3456, 0, 0.25], ["F", "2a", 0, 0, 0.25], ["F", "4d", "1/3", "2/3", 0.1811], ["F", "12g", 0.0644, 0.3749, 0.9203]], "relaxed_in": "r²SCAN", "starting_structure": "a calculated one from the Materials Cloud three-dimensional crystals database, as copied in the data set Massive Atomic Diversity"}, "values": {"sites": {"Bi": {"Vzz_1e21_V_per_m2": 6.86, "asymmetry": 0.65, "Vzz_axis": "at right angles to c (towards a neighbouring F)", "isotope": "209Bi", "quadrupole_coupling_size_MHz": 70.0, "highest_NQR_line_MHz": 11.2}, "F1": {"Vzz_1e21_V_per_m2": -5.98, "asymmetry": 0.0}, "F2": {"Vzz_1e21_V_per_m2": -6.95, "asymmetry": 0.0}, "F3": {"Vzz_1e21_V_per_m2": -5.06, "asymmetry": 0.55}}}, "ground_state": {"method": "r²SCAN", "program": "dft", "energy_above_hull_meV_per_atom": 11, "magnetic_order": "none"}, "notes_on_the_results": {"notes": ["By Löwdin's projections, Bi's p orbital along the axis of Vzz holds 0.40 electrons, and the two across it 0.41 each on average. These counts move charge from anions to cations, so they compare only between sites with like neighbours, and to about 0.03 electron. In our tests an imbalance of under 0.2 electron followed the gradient poorly.", "The remaining notes are on the crystal's structure and ground state.", "The crystal lies 11 meV per atom above another structure of this formula, in space group Pnma."]}, "run_times": {"this_property": ["r²SCAN single point with electric field gradients (24 atoms, 144 k-points, 800 eV cutoff): 47 s on 4 vCPUs (AMD EPYC).", "r²SCAN single point (24 atoms, 144 k-points): 24 s on 4 vCPUs (AMD EPYC).", "Together these used 4.7 vCPU-minutes."]}}